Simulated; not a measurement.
{"formula": "Cu2CdSiTe2S2", "space_group": "Fmm2", "property": "point defect", "of": {"defect": "Tb on Cd's site"}, "method": {"name": "HSE06 supercell at one k-point, with the atoms held where r²SCAN left them after a search in PBEsol, and corrected for its size, with the 4f electrons of Tb held in the core, as many as Tb³⁺ has", "program": "VASP 6.6.1, with our DFT code for the band gap and the permittivities, and pydefect 0.10.1 for the correction", "known_error": "This sort of defect wasn't checked systematically, but donors' levels deeper than 0.1 eV were 0.3 eV from measured ones on average, and anion vacancies' 0.5 eV; any level at which the 4f shell of Tb gains or loses an electron is missing, and so is any charge that needs one."}, "notes": ["Charges from +1 to −1 were calculated, in a supercell of 48 atoms whose images lie 10.7 Å apart. There, at one mean-value k-point, away from Γ, VASP relaxed twelve defect structures with PBEsol, and then, with r²SCAN, the best at each charge that the defect held. A relaxation stops, often at its first step in the second functional, once it is predicted to gain under 4 meV more in the first or 8 meV in the second, and that gain is counted. One that runs out of steps may have up to 50 meV left. The size correction (after Kumagai and Oba) uses a static permittivity of 10.9 to 12.3 by axis.", "The 4f electrons of Tb are held in the core, so any band edge, level or trapping that they would bring is left out.", "Only the nearest neighbours are listed, so longer bonds may be left out.", "A shallow level's depth isn't the hybrid's own, since the model takes its mass and permittivity from the study in r²SCAN.", "The remaining notes are on the crystal's structure and ground state.", "r²SCAN puts Cu's and Ag's filled d levels too high, so such a compound's gap is typically 0.6 to 1.1 eV too narrow, and can close."], "values": {"host_band_gap_eV": 1.17, "stable_charges": [1, 0], "transition_levels": [{"charges": "+1/0", "above_valence_band_eV": 1.15, "below_conduction_band_eV": 0.02, "kind": "shallow donor"}]}, "structure": {"cell": {"a": 8.194, "b": 8.265, "c": 11.006}, "sites": [["Cu", "8b", 0.25, 0.25, 0], ["Cd", "4a", 0, 0, 0.2079], ["Si", "4a", 0, 0, 0.7114], ["Te", "8c", 0, 0.231, 0.859], ["S", "8d", 0.2143, 0, 0.5947]], "relaxed_in": "r²SCAN", "starting_structure": "a calculated one from the Open Quantum Materials Database"}, "ground_state": {"method": "r²SCAN", "program": "our DFT code", "energy_above_hull_meV_per_atom": 77, "magnetic_order": "none"}, "notes_on_the_results": {"notes": ["VASP then ran HSE06 on three of the defect's structures and on the perfect cell, with the atoms held. Those are the states that were stable in r²SCAN or might become so, and the hybrid hasn't tested any other charge. The valence-band top is the perfect cell's highest level, moved by r²SCAN's step from its k-point to the true top, and the gap of 1.2 eV is HSE06's by our DFT code. These values leave out spin–orbit coupling, which narrows the ground state's gap by 0.02 eV.", "As the Fermi level rises through the gap, the defect's charge goes from +1 to 0. (+1/0) is shallow: no deeper state of its electron was found, and a hydrogen-like model with a calculated band mass of 0.21 free-electron masses binds it by roughly 0.021 eV. No negative state was found to be stable in the gap (though the crossing (+1/−1) lies only 0.14 eV inside the conduction band).", "Counting from the valence-band top, the study from r²SCAN's energies, in the same gap, has (+1/0) shallow, about 0.021 eV from the conduction-band bottom by a hydrogen-like model.", "At a charge of +1, it has 2 S at 2.65 Å, 4 Te at 3.09 to 3.43 Å and 4 Cu at 3.22 Å, where Cd had 2 S at 2.65 Å and 2 Te at 2.78 Å, and lies 0.9 Å off the site."]}, "run_times": {"this_property": ["Our DFT code, r²SCAN single point (8 atoms, 4×4×4 k-mesh): 12 s on 4 vCPUs (AMD EPYC).", "Our DFT code, HSE06 single point with band energies (8 atoms, 75 k-points, bands at 1 k-point): 56 s on 16 vCPUs (AMD EPYC).", "Our DFT code, r²SCAN single point with band energies (8 atoms, 5×5×5 k-mesh, bands at 4 k-points): 17 s on 4 vCPUs (AMD EPYC).", "Our DFT code, r²SCAN DFPT Γ-point phonons, permittivity and Born charges with their ground state (8 atoms, 200 k-points, further k-points of its own for the field's response): 84 s on 16 vCPUs (AMD EPYC).", "pydefect, finite-size charge corrections, 13 runs: 2 s each on 4 vCPUs (AMD EPYC), summing to 26 s.", "Its runs, timed or not, include those on the perfect crystal, and the semilocal search for the defect's structures."]}}